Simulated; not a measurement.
{"series": "The ions of SiHₙ(OMe)2, in the gas", "what_changes": "the number of H ligands, n", "about": "These values are gathered from the members' own records, and the series may have further members that aren't given here. A pair of members is compared in the methods that have both. The methods disagree on it if two put it in opposite orders, each by more than any stated margin, and it's otherwise too close to tell if one is within that margin. Signs are counted likewise. A percentage is null where the mean size is within the margin. Agreement between methods doesn't show that they're right.", "quantities": [{"quantity": "the vertical ionisation energy, in eV", "methods_and_checks": ["Single points in PySCF, in a triple-zeta basis with diffuse functions (quadruple zeta for CCSD(T)), on ωB97X-D3(BJ) structures, with a shared spin–orbit shift and, unless the value is vertical, zero-point energy. A member may never have been made. The check that follows covers only the members that are marked as within it. On 58 measured vertical ionisation energies of main-group molecules (all closed-shell, and mostly halides, hydrides and organics), ωB97M-V is off by a mean of 0.14 eV (1.3%), which passes the limit of 3% that was set beforehand, as do its trends."], "members": [{"member": "Si(OMe)2", "ωB97M-V": 9.24, "PBE0-D3(BJ)": 9.05, "r²SCAN-D4": 8.9, "B2GP-PLYP-D3(BJ)": 9.09, "CCSD(T)": 9.25}, {"member": "SiH(OMe)2", "ωB97M-V": 7.57, "PBE0-D3(BJ)": 7.74, "r²SCAN-D4": 7.69, "B2GP-PLYP-D3(BJ)": 7.64, "CCSD(T)": 7.66}, {"member": "SiH2(OMe)2", "ωB97M-V": 10.64, "PBE0-D3(BJ)": 10.25, "r²SCAN-D4": 9.94, "B2GP-PLYP-D3(BJ)": 10.65, "CCSD(T)": 10.87}], "agreement": {"margin": 0.05, "all methods": {"on_each_member's_sign": {"agree": 3, "disagree": 0}, "on_each_pair's_order": {"agree": 3, "disagree": 0}}, "PBE0-D3(BJ) against ωB97M-V": {"on_each_member's_sign": {"agree": 3, "disagree": 0}, "on_each_pair's_order": {"agree": 3, "disagree": 0}, "mean_difference": -0.137, "mean_absolute_difference_as_percent_of_the_mean_size": 2.7, "mean_absolute_difference_in_changes_between_members_as_percent_of_their_mean_size": 18.2}, "r²SCAN-D4 against ωB97M-V": {"on_each_member's_sign": {"agree": 3, "disagree": 0}, "on_each_pair's_order": {"agree": 3, "disagree": 0}, "mean_difference": -0.307, "mean_absolute_difference_as_percent_of_the_mean_size": 4.2, "mean_absolute_difference_in_changes_between_members_as_percent_of_their_mean_size": 26.7}, "B2GP-PLYP-D3(BJ) against ωB97M-V": {"on_each_member's_sign": {"agree": 3, "disagree": 0}, "on_each_pair's_order": {"agree": 3, "disagree": 0}, "mean_difference": -0.0233, "mean_absolute_difference_as_percent_of_the_mean_size": 0.8, "mean_absolute_difference_in_changes_between_members_as_percent_of_their_mean_size": 7.2}, "CCSD(T) against ωB97M-V": {"on_each_member's_sign": {"agree": 3, "disagree": 0}, "on_each_pair's_order": {"agree": 3, "disagree": 0}, "mean_difference": 0.11, "mean_absolute_difference_as_percent_of_the_mean_size": 1.2, "mean_absolute_difference_in_changes_between_members_as_percent_of_their_mean_size": 7.2}}}, {"quantity": "the adiabatic ionisation energy, in eV", "methods_and_checks": ["Single points in PySCF, in a triple-zeta basis with diffuse functions (quadruple zeta for CCSD(T)), on ωB97X-D3(BJ) structures, with a shared spin–orbit shift and, unless the value is vertical, zero-point energy. A member may never have been made. Each ion has the lowest form that any start reached. Other isomers weren't searched for, and may lie lower. The check that follows covers only the members that are marked as within it. On 34 measured adiabatic ionisation energies of main-group molecules (mostly small hydrides, halides and alkyls, and none of Ga, In, Sn or Zn), ωB97M-V is off by a mean of 0.16 eV (1.6%), which passes the limit of 3% that was set beforehand, as do its trends."], "members": [{"member": "Si(OMe)2", "ωB97M-V": 8.6, "PBE0-D3(BJ)": 8.42, "r²SCAN-D4": 8.27, "B2GP-PLYP-D3(BJ)": 8.43, "CCSD(T)": 8.6}, {"member": "SiH(OMe)2", "ωB97M-V": 6.23, "PBE0-D3(BJ)": 6.45, "r²SCAN-D4": 6.5, "B2GP-PLYP-D3(BJ)": 6.26, "CCSD(T)": 6.31}, {"member": "SiH2(OMe)2", "ωB97M-V": 9.9, "PBE0-D3(BJ)": 9.72, "r²SCAN-D4": 9.58, "B2GP-PLYP-D3(BJ)": 10.01, "CCSD(T)": 10.11}], "agreement": {"margin": 0.05, "all methods": {"on_each_member's_sign": {"agree": 3, "disagree": 0}, "on_each_pair's_order": {"agree": 3, "disagree": 0}}, "PBE0-D3(BJ) against ωB97M-V": {"on_each_member's_sign": {"agree": 3, "disagree": 0}, "on_each_pair's_order": {"agree": 3, "disagree": 0}, "mean_difference": -0.0467, "mean_absolute_difference_as_percent_of_the_mean_size": 2.3, "mean_absolute_difference_in_changes_between_members_as_percent_of_their_mean_size": 10.9}, "r²SCAN-D4 against ωB97M-V": {"on_each_member's_sign": {"agree": 3, "disagree": 0}, "on_each_pair's_order": {"agree": 3, "disagree": 0}, "mean_difference": -0.127, "mean_absolute_difference_as_percent_of_the_mean_size": 3.7, "mean_absolute_difference_in_changes_between_members_as_percent_of_their_mean_size": 16.3}, "B2GP-PLYP-D3(BJ) against ωB97M-V": {"on_each_member's_sign": {"agree": 3, "disagree": 0}, "on_each_pair's_order": {"agree": 3, "disagree": 0}, "mean_difference": -0.01, "mean_absolute_difference_as_percent_of_the_mean_size": 1.3, "mean_absolute_difference_in_changes_between_members_as_percent_of_their_mean_size": 7.6}, "CCSD(T) against ωB97M-V": {"on_each_member's_sign": {"agree": 3, "disagree": 0}, "on_each_pair's_order": {"agree": 3, "disagree": 0}, "mean_difference": 0.0967, "mean_absolute_difference_as_percent_of_the_mean_size": 1.2, "mean_absolute_difference_in_changes_between_members_as_percent_of_their_mean_size": 5.7}}}, {"quantity": "the peak of the total cross section for ionisation by electrons, in Å²", "methods_and_checks": ["The binary-encounter-Bethe (BEB) model, on PySCF's Hartree–Fock orbitals with its threshold moved to DFT's ionisation energy, or on G₀W₀'s levels from ωB97X-D3(BJ). Both have core potentials beyond Ne. On 13 measured peak cross sections of main-group molecules (etchants, CO2 and halides of Si, Ga, Ge and Sn), BEB on Hartree–Fock's levels is off by a mean of 1.54 Å² (20.6%), and it misses the limits that were set beforehand (20% in values, 50% in their differences, and 85% of those with the right sign). On those 13, BEB on G₀W₀'s levels is off by 22.7%, and misses the limits too. On 7 more (alcohols, oxides of nitrogen and C2H2), which are too few to judge, the two are off by 12.5% and 20.6%, or 16.1% and 19.5% with a rough value for SiMe4."], "members": [{"member": "Si(OMe)2", "BEB on Hartree–Fock's levels": 11.3, "BEB on G₀W₀'s levels": 12.7}, {"member": "SiH(OMe)2", "BEB on Hartree–Fock's levels": 11.6, "BEB on G₀W₀'s levels": 13.0}, {"member": "SiH2(OMe)2", "BEB on Hartree–Fock's levels": 11.7, "BEB on G₀W₀'s levels": 12.9}], "agreement": {"BEB on G₀W₀'s levels against BEB on Hartree–Fock's levels": {"on_each_member's_sign": {"agree": 3, "disagree": 0}, "on_each_pair's_order": {"agree": 2, "disagree": 1}, "mean_difference": 1.33, "mean_absolute_difference_as_percent_of_the_mean_size": 11.6, "mean_absolute_difference_in_changes_between_members_as_percent_of_their_mean_size": 50.0}}}, {"quantity": "the mean static electronic polarisability, in Å³", "methods_and_checks": ["ωB97M-V without its VV10 term, in PySCF, with all electrons in x2c-TZVPPall and diffuse functions. The polarisability is the electronic part alone, from the dipole in small static fields. The check that follows covers only the members that are marked as within it. On 16 measured polarisabilities (of hydrides, halides, three metallocenes and OsO4), ωB97M-V is off by a mean of 0.31 Å³ (3.6%), which passes the limit of 6% that was set beforehand, as do its trends."], "members": [{"member": "Si(OMe)2", "ωB97M-V": 9.55}, {"member": "SiH(OMe)2", "ωB97M-V": 9.71}, {"member": "SiH2(OMe)2", "ωB97M-V": 8.86}]}]}